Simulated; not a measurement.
{"step": "Ti(NH)Br3* → Ti(HBr)NBr2*", "face": "TiN(100)", "about": "Part of a network of reactions for the thermal atomic layer deposition of TiN on itself. The slab was cut from the crystal at rev-vdW-DF2's lattice (a = 4.230 Å), and is 6.4 Å thick, with its lowest 50% of atoms held and N and Ti outermost. In rev-vdW-DF2 it had the lowest surface energy of 6 endings with the film's own formula, of 6 low-index faces that aren't polar, each in its smallest cell. In rev-vdW-DF2's tests of this slab with Cl, CO and an adatom, a finer k-mesh than the energies' moved an energy of adsorption by up to 0.03 eV (1.4%), a wider cell (where the site was the same) by 0.010 eV (0.5%), and more held layers by 0.12 eV (6.2%), where the percentages are of those energies' mean size. Its low work function can bring the program's warning of density in the vacuum, but 7.5 Å more vacuum moved the energies of NH₃, NH₂ and Br by under 0.001 eV (0.1% of their binding). Vibrations are taken on a rigid slab, so by the reduced mass the stretch of a bond to one of its N, other than H's, can be a quarter or more too low.", "method": "Plane-wave PAW DFT in our DFT code. rev-vdW-DF2 made the structures and vibrations, from starts that learned potentials proposed, and r²SCAN+rVV10, optB88-vdW and RPBE are single points on those structures. optB88-vdW is close kin to rev-vdW-DF2, so their agreement shows little, and RPBE has no dispersion, so it binds large fragments too weakly. A star marks what is adsorbed. Each fragment is alone in its cell on a clean face, where a film that grows is crowded and rough. Energies are electronic, with no zero-point energy unless they say so. The slab is Ti48N48, with its lowest 48 atoms held, in a cell of 1.07 nm² by 25 Å, with a dipole correction. Its k-mesh is 2×2 shifted for structures and 3×3 for energies, which are extrapolated from a Gaussian smearing of 0.2 eV. Each energy had a search for lower electronic states. rev-vdW-DF2's also tested for a magnet, and the other methods have spin only where it found one. Wavenumbers are with the slab held still, so by the reduced mass the stretch of a bond to one of its atoms is too low, by up to about half where that atom is much the lighter. Reactants and products are each at their lowest found, and apart, from runs that aren't among those timed here. Atoms count as bonded within 1.22 times the sum of their covalent radii plus 0.1 Å, and hollows of different stacking aren't told apart.", "search": "The learned potential PET-MAD began 36 scans and 80 guesses with the bonds half made, and refined the lowest, which it also tried at 24 other places. Another learned potential climbed from 32 copies of the lowest tops. DFT tried 1 of the lowest paths, and a lower one may exist. Moves between sites and conformers are taken to be faster than the step. One calculator jumped between all these structures, which is the likely cause of any warning on its trajectory's energy.", "known_errors": ["Against 15 barriers of small molecules on Ru, Rh, Ir and NiAl, derived from measurements (three are those of functionals that match molecular beams, one of them RPBE), the mean absolute error was 0.41 eV (46% of the mean size) in rev-vdW-DF2, 0.50 (55%) in r²SCAN+rVV10, 0.35 (39%) in optB88-vdW and 0.16 (18%) in RPBE. On average rev-vdW-DF2 put the 7 from the gas 0.56 eV (77%) too low, the 5 splittings on the surface 0.29 eV (31%) too low and the 3 recombinations 0.28 eV (22%) too high. In rev-vdW-DF2, 29 differences between them of over 0.2 eV (0.87 on average) were 58% off, and 86% had the right sign. So rev-vdW-DF2 missed our pass mark (0.2 eV and 25%, with differences under 50% off and 85% right in sign). RPBE met it. Trends between faces are barely tested. No measured case had a halogen, a precursor or a large ligand, or was on Mo or a silicide.", "In all 26 whole reactions that were checked against tabulated enthalpies (of metal halides, carbonyls and RuO₄), all four methods put the way from the gaseous precursor to the film too far uphill, by a mean 1.6 to 1.9 eV a molecule (47% to 57% of the mean size). Their spread doesn't show this error, and how it's shared among the steps is unknown.", "A random 162 steps were searched again on PET-MAD alone, about three times as hard and from another seed. In rev-vdW-DF2 its top was over 0.1 eV lower (about 14% of a typical barrier) in 24, and that much higher in 11. Only 10 of the lower ones were converged saddles that lead to the products, and those were at most 0.5 eV lower.", "As a test of the program alone, VASP made r²SCAN+rVV10 single points on the same structures for 1099 steps of smaller fragments without spin. Its barriers differed from our DFT code's by a mean 0.004 eV (0.6% of their mean size), and by at most 0.03."], "outcome": "The top is a saddle that was converged on DFT's forces, with a negative curvature along its mode. DFT relaxations from its two sides gave the structures before and after it. Those could stop at 0.05 eV/Å, so either may be a shelf and no true minimum.", "top_above_the_reactants_eV": {"rev-vdW-DF2": 2.57, "r²SCAN+rVV10": 2.78, "optB88-vdW": 2.6, "RPBE": 2.16, "range": "0.62 eV, 25% of their mean size (0.21 eV without RPBE)"}, "reaction_energy_eV": {"rev-vdW-DF2": 2.29, "r²SCAN+rVV10": 2.47, "optB88-vdW": 2.31, "RPBE": 2.18, "range": "0.29 eV, 13% of their mean size (0.18 eV without RPBE)", "signs": "agree"}, "rates": {"about": "By transition-state theory, at kT/h over the highest in free energy of the top and the two sides, with no tunnelling, diffusion or count of equivalent paths. Where two fragments meet, a constant is per site, and is to be multiplied by both coverages. The adsorbate's atoms vibrate harmonically on a rigid slab, with imaginary modes and those under 50 cm⁻¹ raised to that, which understates the entropy of what is loosely bound.", "°C": [200, 300, 400], "forward": {"rev-vdW-DF2_zero_point_change_to_the_top_eV": -0.1, "rev-vdW-DF2_prefactor_over_the_top_at_300_°C_per_s": "1.0e+14", "log10_rate_constant_per_s": {"rev-vdW-DF2": [-12.4, -7.7, -4.5], "r²SCAN+rVV10": [-14.6, -9.5, -6.0], "optB88-vdW": [-12.7, -7.9, -4.6], "RPBE": [-8.7, -4.8, -2.0], "range": [5.9, 4.7, 4.0], "range_without_RPBE": [2.2, 1.8, 1.5]}}, "backward": {"rev-vdW-DF2_zero_point_change_to_the_top_eV": 0.0, "rev-vdW-DF2_prefactor_over_the_top_at_300_°C_per_s": "3.4e+13", "log10_rate_constant_per_s": {"rev-vdW-DF2": [10.5, 11.1, 11.5], "r²SCAN+rVV10": [10.2, 10.8, 11.3], "optB88-vdW": [10.5, 11.0, 11.5], "RPBE": [13.0, 13.1, 13.1], "range": [2.8, 2.3, 1.8], "range_without_RPBE": [0.3, 0.3, 0.2]}}}, "in_rev-vdW-DF2": {"apart": {"Ti(NH)Br3*": "Ti to 1 N and 4 Ti; Br to 1 Ti (×3); N to 1 Ti", "Ti(HBr)NBr2*": "Ti to 1 N and 4 Ti; Br to 1 Ti (×3); N to 1 Ti"}, "along_the_path": {"before": {"eV_against_the_top_on_the_structures_mesh": -1.6, "parting_N5–H6_Å": 1.02, "forming_Br2–H6_Å": 3.44, "bonded": "Ti to 1 N and 3 Ti; Br to 1 Ti (×2); N to 1 Ti"}, "top": {"eV_against_the_top_on_the_structures_mesh": 0.0, "parting_N5–H6_Å": 3.08, "forming_Br2–H6_Å": 1.44, "bonded": "Ti to 1 N and 4 Ti; Br to 1 Ti (×2); N to 1 Ti"}, "after": {"eV_against_the_top_on_the_structures_mesh": -0.03, "parting_N5–H6_Å": 3.99, "forming_Br2–H6_Å": 1.44, "bonded": "Ti to 1 N and 4 Ti; Br to 1 Ti (×2); N to 1 Ti"}}, "at_the_top": {"bonds_to_the_slab_Å": {"Ti1–N(s)": [2.03], "Ti1–Ti(s)": [2.77, 3.12, 3.13, 3.4], "Br3–Ti(s)": [2.75], "Br4–Ti(s)": [2.75], "N5–Ti(s)": [1.9]}, "own_bonds_Å": {"Ti1–Br3": 2.53, "Ti1–Br4": 2.53, "Ti1–N5": 1.71, "Br2–H6": 1.44}, "bader_charge_e": -0.74, "bader_charges_e": {"Ti1": 1.66, "Br2": -0.12, "Br3": -0.65, "Br4": -0.64, "N5": -1.14, "H6": 0.15}, "work_function_eV": {"clean": 3.17, "with_it": 3.9}, "d_band_centre_of_the_bonded_atoms_when_clean_eV": 0.79, "largest_move_of_a_slab_atom_Å": 0.31, "wavenumbers_cm-1": "127i 27 37 46 47 53 81 113 114 148 187 237 248 293 325 563 845 2512", "structure_Å": "Ti1 0.00 0.00 2.16; Br2 0.42 0.06 5.29; Br3 -1.06 2.24 2.68; Br4 -0.13 -2.47 2.68; N5 1.67 0.35 2.03; H6 1.21 1.21 4.95; Ti(s) 1.85 0.38 0.14; Ti(s) -2.46 -0.49 -0.14; Ti(s) 0.10 -2.21 -0.05; Ti(s) -0.75 2.09 -0.05; N(s) -0.33 -0.06 0.16"}}, "doubts": ["Some of these results are doubtful; see the notes after them."], "notes_on_the_results": {"doubts": ["Ti(HBr)NBr2* is 0.24 eV higher in rev-vdW-DF2 in the lowest pose found with no bond past the usual limit."]}, "run_times": ["a search for a fragment's poses with the learned potential PET-MAD (102 atoms): 652 s on 16 vCPUs (Intel Xeon).", "a search for a step's saddles with the learned potential PET-MAD (102 atoms): 2,233 s on 16 vCPUs (AMD EPYC).", "rev-vdW-DF2 search for a saddle and its ends in our DFT code, with the learned potential PET-MAD choosing the steps (102 atoms): 682 s on 16 vCPUs (Intel Xeon).", "rev-vdW-DF2 relaxation of a slab in our DFT code (96 atoms): 72 s on 16 vCPUs (Intel Xeon).", "rev-vdW-DF2 single point on a slab in our DFT code, with a search for lower electronic states, 3 runs (96 to 102 atoms): 53 to 946 s each on 16 vCPUs (AMD EPYC, Intel Xeon).", "r²SCAN+rVV10 single point on a slab in our DFT code, with a search for lower electronic states, 2 runs (96 to 102 atoms): 141 to 218 s each on 16 vCPUs (AMD EPYC).", "optB88-vdW single point on a slab in our DFT code, with a search for lower electronic states, 2 runs (96 to 102 atoms): 51 to 53 s each on 16 vCPUs (AMD EPYC).", "RPBE single point on a slab in our DFT code, with a search for lower electronic states, 2 runs (96 to 102 atoms): 46 to 125 s each on 16 vCPUs (AMD EPYC, Intel Xeon).", "searches for saddles and their ends with a learned potential, and not DFT (102 atoms): 39 s on one shared H100.", "rev-vdW-DF2 force constants of an adsorbate by finite differences in our DFT code (102 atoms): 526 s on 16 vCPUs (AMD EPYC)."]}